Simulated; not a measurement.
{"material": "amorphous Ta₄₄Al₃₆Hf₂₀ oxide", "family": "amorphous high-κ oxides", "design": {"base": "Ta", "second": "Al", "second_percent": 36, "third": "Hf", "third_percent": 20, "fourth": null, "fourth_percent": 0, "nitrogen": 0}, "nominal_atomic_percent": {"Al": 11.84, "Hf": 6.58, "O": 67.11, "Ta": 14.47}, "method": "One cell of this glass, which learned potentials quenched from the melt and DFT then relaxed. One cell's values scatter about the glass's. Springs kept the hot anions from pairing. So fast a quench leaves more disorder than a real glass has, and the composition may really crystallise or unmix. VASP then calculated the cells in r²SCAN+rVV10 at one k-point, without spin. A cell counts as relaxed if no force is over 0.15 eV/Å. A learned potential proposes how the ions follow a strain or a field, and directions in which it slides are pinned. That can leave one cell's modulus a fifth too high. The moduli are Voigt's averages, an upper bound. Neighbours are counted within 1.32 times the cation's usual distance to its three nearest anions, and their means are over the cations. The mean bond length averages each kind of bond's median. The formation energy is from the elements' crystals and molecules, whose runs had their own cutoff and k-meshes, with no correction. The electrons' responses are plain r²SCAN's. The spectrum is of independent electrons on a finer mesh, with the empty bands raised by HSE06's shift. Tauc's line is fitted where α is 30,000 to 200,000 per cm, and no gap is given where it ends well below the cells' lowest transitions. The index is at 633 nm, from ε∞ in a finite field, with that spectrum's dispersion.", "check_against_measurements": {"summary": "Against measurements on dense films and bulk glasses of oxides and oxynitrides, this method's mean error, and its root-mean-square error in a change, were: density 1% low and 5% (45 cases); Young's modulus 18% low and 21% (29 cases); index 1% high and 3% (34 cases); dielectric constant κ 3% low and 37% (76 cases); Tauc gap 13% low and 23% (31 cases, and 1 with no value). Over amorphous materials of all sorts, they were 1% high and 2% for 50 bond lengths, and 1% high and 13% for 53 coordination numbers. No formation energy or thermal conductivity was compared.", "properties": {"density": {"bar": "met", "least_change_taken_as_resolved": "12%"}, "Young's modulus": {"bar": "missed, with an error in a change of 21% (23% among films), against a bar of 11% and 64% for predicting no change", "least_change_taken_as_resolved": "26%"}, "refractive index": {"bar": "missed, with an error in a change of 4.1% among films, against a bar of 3.5% and 19% for predicting no change", "least_change_taken_as_resolved": "7%"}, "dielectric constant κ": {"bar": "missed, with an error in a change of 37% (45% among films), against a bar of 15% and 90% for predicting no change", "least_change_taken_as_resolved": "57%"}, "Tauc gap": {"bar": "missed, with an error in a change of 23%, against a bar of 9% and 39% for predicting no change", "least_change_taken_as_resolved": "26%"}, "mean bond length": {"bar": "missed, with an error in a change of 2.7% among films, against a bar of 2% and 22% for predicting no change", "least_change_taken_as_resolved": "4%"}, "mean coordination number": {"bar": "missed, with an error in a change of 13% (15% among films), against a bar of 10% and 69% for predicting no change", "least_change_taken_as_resolved": "17%"}}}, "atoms_in_the_cell": {"Al": 11, "Hf": 6, "O": 66, "Ta": 15}, "density_g_per_cm3": 6.551, "youngs_modulus_gpa": 104.656, "mean_coordination": 5.406, "mean_bond_length_angstrom": 1.936, "formation_energy_ev_per_atom": -3.174, "bulk_modulus_gpa": 79.159, "shear_modulus_gpa": 40.893, "failures": [], "structure_from_the_learned_potential": {"cubic_cell_side_angstrom": 10.952, "positions_angstrom": {"Al": [[0.342, 6.696, 6.468], [3.667, 9.092, 10.755], [9.131, 2.848, 5.098], [3.992, 0.505, 1.17], [1.901, 5.863, 3.399], [4.58, 6.222, 5.258], [10.18, 10.253, 2.241], [4.767, 9.334, 2.762], [5.974, 2.983, 0.274], [7.884, 8.532, 3.051], [1.799, 6.222, 0.55]], "Hf": [[9.698, 6.678, 1.309], [2.537, 8.145, 5.233], [7.808, 5.499, 9.531], [3.604, 3.429, 2.308], [5.414, 9.618, 5.828], [3.296, 1.064, 8.561]], "O": [[8.768, 10.012, 3.892], [1.03, 4.814, 6.601], [1.071, 6.761, 4.799], [3.707, 4.996, 6.116], [7.713, 7.209, 1.781], [5.029, 0.616, 5.464], [6.231, 5.772, 5.016], [7.399, 2.82, 1.411], [6.984, 1.444, 3.553], [4.407, 7.839, 6.096], [0.364, 7.238, 10.813], [1.859, 3.093, 1.459], [2.094, 1.713, 9.97], [1.566, 7.951, 7.073], [8.417, 3.859, 8.169], [10.042, 5.96, 7.512], [7.39, 0.868, 8.275], [2.244, 4.204, 3.958], [3.298, 7.191, 10.945], [1.719, 4.862, 10.409], [7.265, 9.488, 6.528], [0.134, 10.178, 0.673], [5.402, 8.918, 10.32], [5.317, 4.466, 1.238], [8.616, 7.343, 10.319], [6.543, 3.786, 9.715], [5.4, 10.906, 2.147], [8.874, 4.61, 5.495], [6.159, 9.033, 3.974], [4.946, 10.311, 7.859], [7.37, 9.6, 1.557], [9.758, 8.499, 2.255], [10.435, 2.661, 6.241], [10.218, 8.233, 6.272], [10.536, 9.519, 8.708], [4.794, 3.195, 3.967], [3.592, 9.698, 4.186], [7.613, 9.729, 9.837], [10.392, 2.776, 0.615], [9.447, 2.679, 3.422], [6.575, 1.069, 10.933], [5.664, 3.182, 6.659], [0.81, 6.264, 2.047], [4.471, 2.231, 0.869], [1.372, 9.796, 5.227], [4.132, 0.004, 10.325], [2.202, 9.257, 9.794], [2.914, 2.639, 7.374], [3.431, 9.662, 1.461], [1.95, 10.883, 7.578], [0.499, 0.115, 3.168], [6.192, 6.439, 10.528], [8.941, 4.938, 0.126], [5.206, 1.786, 8.865], [10.049, 10.775, 6.358], [9.03, 0.54, 1.719], [7.362, 6.329, 7.616], [9.393, 5.179, 2.6], [3.132, 5.457, 1.778], [2.054, 1.82, 5.064], [3.432, 6.756, 3.991], [7.72, 2.182, 5.92], [3.104, 1.163, 2.629], [0.079, 3.33, 8.973], [8.308, 7.603, 4.721], [5.185, 7.704, 1.945]], "Ta": [[9.149, 3.52, 1.786], [0.582, 9.771, 7.07], [2.102, 0.347, 3.999], [1.114, 3.124, 10.712], [5.941, 2.129, 4.978], [8.898, 9.451, 5.649], [2.412, 3.7, 5.903], [6.057, 10.789, 9.38], [0.468, 9.041, 10.273], [4.758, 6.279, 0.903], [7.212, 0.701, 1.797], [7.835, 6.113, 5.837], [7.13, 8.314, 0.111], [6.807, 2.618, 8.02], [10.273, 4.024, 7.5]]}}, "structure_relaxed_by_dft": {"cubic_cell_side_angstrom": 10.921, "positions_angstrom": {"Al": [[0.331, 6.713, 6.347], [3.646, 9.069, 10.721], [9.065, 2.705, 5.071], [3.967, 0.504, 1.171], [1.928, 5.858, 3.356], [4.616, 6.22, 5.259], [10.139, 10.22, 2.259], [4.765, 9.305, 2.763], [5.956, 2.962, 0.299], [7.863, 8.481, 3.066], [1.783, 6.215, 0.513]], "Hf": [[9.679, 6.627, 1.324], [2.552, 8.124, 5.213], [7.743, 5.46, 9.534], [3.568, 3.401, 2.304], [5.396, 9.603, 5.833], [3.31, 1.071, 8.52]], "O": [[8.756, 10.009, 3.851], [1.016, 4.857, 6.582], [1.078, 6.772, 4.716], [3.7, 5.013, 6.1], [7.689, 7.148, 1.806], [4.956, 0.629, 5.461], [6.27, 5.812, 5.045], [7.363, 2.815, 1.45], [6.977, 1.452, 3.583], [4.396, 7.834, 6.097], [0.336, 7.198, 10.755], [1.824, 3.107, 1.428], [2.074, 1.694, 9.919], [1.557, 7.921, 7.032], [8.407, 3.869, 8.167], [9.836, 5.972, 7.132], [7.412, 0.84, 8.302], [2.219, 4.199, 3.946], [3.285, 7.183, 0.01], [1.742, 4.857, 10.347], [7.245, 9.485, 6.525], [0.145, 10.149, 0.7], [5.38, 8.893, 10.289], [5.282, 4.439, 1.271], [8.577, 7.299, 10.302], [6.527, 3.753, 9.714], [5.38, 10.879, 2.152], [8.71, 4.435, 5.455], [6.157, 9.005, 3.979], [4.94, 10.292, 7.84], [7.344, 9.558, 1.593], [9.732, 8.458, 2.252], [10.423, 2.609, 6.187], [10.235, 8.282, 6.222], [10.497, 9.523, 8.681], [4.743, 3.2, 3.989], [3.6, 9.671, 4.169], [7.609, 9.701, 9.88], [10.343, 2.728, 0.542], [9.452, 2.599, 3.404], [6.552, 1.084, 10.919], [5.687, 3.21, 6.649], [0.817, 6.276, 2.021], [4.441, 2.223, 0.853], [1.396, 9.782, 5.218], [4.119, 0.007, 10.299], [2.179, 9.216, 9.764], [2.91, 2.664, 7.365], [3.415, 9.635, 1.466], [1.984, 10.855, 7.547], [0.488, 0.129, 3.178], [6.146, 6.412, 10.511], [8.901, 4.908, 0.159], [5.216, 1.78, 8.827], [10.029, 10.79, 6.327], [9.008, 0.541, 1.688], [7.294, 6.291, 7.647], [9.431, 5.117, 2.617], [3.103, 5.441, 1.784], [2.071, 1.829, 5.064], [3.468, 6.734, 3.972], [7.689, 2.047, 5.971], [3.091, 1.183, 2.618], [0.08, 3.419, 8.885], [8.327, 7.587, 4.745], [5.205, 7.716, 1.913]], "Ta": [[9.148, 3.469, 1.779], [0.58, 9.763, 7.049], [2.099, 0.349, 3.999], [1.101, 3.121, 10.632], [5.9, 2.135, 4.997], [8.867, 9.462, 5.618], [2.409, 3.717, 5.886], [6.051, 10.753, 9.378], [0.439, 9.017, 10.254], [4.73, 6.252, 0.927], [7.19, 0.7, 1.817], [7.901, 6.069, 5.893], [7.095, 8.268, 0.146], [6.835, 2.592, 8.007], [10.225, 4.018, 7.367]]}}, "run_times": ["melt and quench on the learned potential PET-MAD-S 1.6 (with VASP's single points, to correct its pressure), 6 runs (97 to 100 atoms): 6,349 to 11,563 s each on 4 vCPUs (AMD EPYC).", "r²SCAN+rVV10 relaxation in VASP, 6 runs (97 to 100 atoms): 601 to 2,305 s each on 16 vCPUs (AMD EPYC, Intel Xeon).", "r²SCAN response to a field in VASP, 4 runs (97 to 100 atoms): 827 to 2,444 s each on 16 vCPUs (AMD EPYC, Intel Xeon).", "r²SCAN+rVV10 force constants in VASP, 4 runs (97 to 100 atoms): 513 to 740 s each on 16 vCPUs (AMD EPYC, Intel Xeon).", "r²SCAN+rVV10 elastic constants in VASP, 5 runs (98 to 100 atoms): 1,021 to 1,657 s each on 16 vCPUs (AMD EPYC).", "HSE06 levels in VASP, 4 runs (97 to 100 atoms): 217 to 256 s each on 16 vCPUs (AMD EPYC).", "r²SCAN optical spectrum in VASP, 4 runs (97 to 100 atoms): 648 to 875 s each on 16 vCPUs (AMD EPYC).", "r²SCAN+rVV10 elastic constants in VASP, with no result: 1,369 s on 16 vCPUs (AMD EPYC)."]}